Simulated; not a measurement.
{"material": "AlN with B on 8.33% of the cation sites, as a (0001) film at +1% biaxial strain", "series": ["AlN with 4 X on cation sites, in a cell of 48 formula units, as a film at +1% strain: the element X changes", "AlN with n B on cation sites, in a cell of 48 formula units, as a film at +1% strain: the number n changes", "AlN with 4 B on cation sites, in a cell of 48 formula units, as a film: the strain changes", "Wurtzites with 4 B on cation sites, in a cell of 48 formula units, as a film at +1% strain: the host changes"], "method": "Plane-wave PAW DFT in our DFT code, with static nuclei, in a neutral periodic cell of 48 formula units, Al44B4N48. Structures were searched with the learned potential PET-MAD, which also proposed the steps, and relaxed on r²SCAN+rVV10's forces at the k-point (¼, ¼, ¼). Values in r²SCAN, PBEsol and LDA are each relaxed again in that functional, on its own lattice, and HSE06's are single points on the r²SCAN+rVV10 structures. Energies, gaps and charges are taken on four k-points that include Γ, after a search for lower electronic states, which also tries spin in the main method, and in the others if the gap is narrow. A gap is between the last filled and the first empty level there, a defect's included. The smooth cutoff is centred at 570 eV, or 510 eV in HSE06. The film is a bulk cell with no surfaces, whose plane is held at this strain from the same composition's stress-free wurtzite phase (positive is tensile). Its height is free. The cations are in one fixed quasi-random arrangement. Coordinations are Hoppe's effective ones, with their weighted bond lengths. The layered structure is the wurtzite's own cell, relaxed with each column's mean buckling held at zero, so it needn't be a minimum. Two cells' levels are lined up by the mean electrostatic potential at their N atoms. There is no vibrational, surface or interface energy.", "known_errors": ["The checks against measurements give mean differences, for r²SCAN+rVV10 unless another method is named. Our marks were set beforehand. A value's is in brackets, and changes between compositions or stresses have to be within 50% of their size, with 80% going the right way.", "The lattice constant a, against AlScN and GaScN films: 0.8% off on 13 values (mark 1%); the changes are 31% off; 9 of 9 go the right way. This met our marks.", "The ratio c/a, against AlScN, AlBN, GaScN and ZnMgO films: 0.9% off on 20 values (mark 1.5%); the changes are 33% off; 12 of 12 go the right way. This met our marks.", "The HSE06 gap, against AlScN, AlBN, AlYN and ZnMgO films: 12% off on 13 values (mark 10%); the changes are 39% off; 7 of 8 go the right way. This missed our marks.", "The dopant's share past which rock salt is lower than wurtzite, against where it first appears in films: 33% off on 4 values (mark 25%). This missed our marks. It's 49% against 35 to 40% in AlScN, 37% against 58% in ZnMgO, and 19% against 30% in AlCrN.", "Other dopants weren't checked, nor the effects of vacancies or strain.", "VASP's r²SCAN+rVV10 differs by 1% on 7 energies (of 339 meV per formula unit on average).", "In undoped crystals, on 33 energies (of 350 meV per formula unit on average), the differences from the RPA are 3% for r²SCAN+rVV10, 5% for r²SCAN, 9% for PBEsol, 6% for LDA and 4% for HSE06.", "A doped cell's stress-free phases are searched twice, the second time harder. So a lower form may remain.", "Another quasi-random arrangement of the dopants changed 36 energies between phases by 5% on average, and 27 meV per formula unit at most."], "energy_over_the_wurtzite_phase_meV_per_formula_unit": {"layered hexagonal (held flat)": {"r²SCAN+rVV10": 341.3, "r²SCAN": 343.5, "PBEsol": 315.7, "LDA": 324.6, "HSE06": 338.1, "methods_agree_on_the_sign": "yes"}}, "lowest_of_these": {"r²SCAN+rVV10": "wurtzite", "r²SCAN": "wurtzite", "PBEsol": "wurtzite", "LDA": "wurtzite", "HSE06": "wurtzite"}, "changes": {"from": "AlN with B on 8.33% of the cation sites, as a (0001) film at 0% biaxial strain", "the layered hexagonal (held flat) phase's energy over the wurtzite phase's, in meV per formula unit": {"r²SCAN+rVV10": -58.6, "r²SCAN": -56.6, "PBEsol": -57.9, "LDA": -61.0, "HSE06": -57.5, "methods_agree_on_the_sign": "yes"}, "the wurtzite phase's gap, in eV": {"r²SCAN+rVV10": -0.2, "r²SCAN": -0.2, "PBEsol": -0.19, "LDA": -0.19, "HSE06": -0.2, "methods_agree_on_the_sign": "yes"}, "the wurtzite phase's last filled and first empty levels, in eV": {"HSE06": [0.11, -0.09]}}, "phases": {"wurtzite": {"search": "PET-MAD relaxed 17 starts, of which 17 kept this phase, and r²SCAN+rVV10 refined 1.", "r²SCAN+rVV10": {"a_A": 3.092, "c_A": 4.878, "c_over_a": 1.578, "mean_u": 0.3841, "least_and_most_buckling_of_a_column_A": [0.51, 0.7], "volume_per_cation_site_A3": 20.19, "by_element": {"Al": {"coordination": 4.0, "bond_A": 1.892, "bader_charge_e": 2.5}, "B": {"coordination": 4.0, "bond_A": 1.668, "bader_charge_e": 2.18}, "N": {"coordination": 3.8, "bond_A": 1.86, "bader_charge_e": -2.47}}, "mean_stress_in_the_plane_GPa": 4.8}, "r²SCAN": {"a_A": 3.095, "c_A": 4.884}, "PBEsol": {"a_A": 3.1, "c_A": 4.884}, "LDA": {"a_A": 3.076, "c_A": 4.846}, "gap_eV": {"r²SCAN+rVV10": 4.74, "r²SCAN": 4.75, "PBEsol": 3.97, "LDA": 4.26, "HSE06": 5.49}}, "layered hexagonal (held flat)": {"r²SCAN+rVV10": {"a_A": 3.092, "c_A": 4.496, "c_over_a": 1.454, "mean_u": 0.5, "least_and_most_buckling_of_a_column_A": [0.0, 0.0], "volume_per_cation_site_A3": 18.61, "by_element": {"Al": {"coordination": 3.6, "bond_A": 1.842, "bader_charge_e": 2.52}, "B": {"coordination": 3.0, "bond_A": 1.502, "bader_charge_e": 2.3}, "N": {"coordination": 3.1, "bond_A": 1.768, "bader_charge_e": -2.5}}, "mean_stress_in_the_plane_GPa": -19.5}, "r²SCAN": {"a_A": 3.095, "c_A": 4.517}, "PBEsol": {"a_A": 3.1, "c_A": 4.494}, "LDA": {"a_A": 3.076, "c_A": 4.44}, "gap_eV": {"r²SCAN+rVV10": 4.05, "r²SCAN": 4.07, "PBEsol": 3.36, "LDA": 3.59, "HSE06": 4.77}, "last_filled_and_first_empty_levels'_shifts_from_the_wurtzite_phase_eV": {"HSE06": [1.05, 0.32]}}}, "r²SCAN+rVV10_structure_of_the_wurtzite_phase": {"cell_A": [[9.276, 0.0, 0.0], [0.0, 10.711, 0.0], [0.0, 0.0, 9.756]], "fractional_positions": {"Al": "0.0008 0.9979 0.0003; 0.1683 0.2500 0.0000; 0.9992 0.1669 0.2497; 0.1731 0.4175 0.2548; 0.0048 0.0009 0.5001; 0.1724 0.2472 0.5004; 0.9998 0.1659 0.7512; 0.1725 0.4156 0.7432; 0.0014 0.4994 0.0002; 0.1692 0.7503 0.9994; 0.9972 0.6664 0.2500; 0.1724 0.9176 0.2555; 0.0062 0.5021 0.5007; 0.1737 0.7469 0.5009; 0.9990 0.6670 0.7510; 0.1700 0.9165 0.7434; 0.3341 0.9995 0.9983; 0.4986 0.2539 0.9932; 0.3367 0.1631 0.2535; 0.4967 0.4234 0.2526; 0.4942 0.2541 0.5044; 0.3354 0.1696 0.7449; 0.3345 0.4993 0.9921; 0.5022 0.7484 0.0039; 0.3379 0.6598 0.2544; 0.4992 0.9149 0.2549; 0.4960 0.7475 0.4944; 0.3388 0.6607 0.7439; 0.4985 0.9162 0.7438; 0.6646 0.0002 0.9998; 0.8327 0.2514 0.0011; 0.6647 0.1700 0.2499; 0.8307 0.4236 0.2513; 0.6599 0.0037 0.5004; 0.8332 0.2525 0.5005; 0.6649 0.1726 0.7505; 0.8279 0.4173 0.7496; 0.6625 0.5032 0.9987; 0.8280 0.7474 0.0047; 0.8282 0.9134 0.2513; 0.6562 0.5013 0.4984; 0.8306 0.7492 0.4945; 0.6616 0.6626 0.7490; 0.8306 0.9151 0.7491", "B": "0.3352 0.9993 0.5059; 0.5005 0.4170 0.7472; 0.3406 0.4946 0.5072; 0.6645 0.6667 0.2558", "N": "0.9999 0.9959 0.1956; 0.1695 0.2493 0.1956; 0.0011 0.1691 0.4423; 0.1882 0.4224 0.4520; 0.9992 0.9984 0.6926; 0.1660 0.2483 0.6916; 0.9997 0.1662 0.9452; 0.1673 0.4162 0.9374; 0.0034 0.4988 0.1951; 0.1704 0.7499 0.1956; 0.0025 0.6698 0.4420; 0.1875 0.9229 0.4511; 0.9997 0.5000 0.6932; 0.1691 0.7465 0.6929; 0.9988 0.6680 0.9459; 0.1684 0.9169 0.9380; 0.3361 0.9983 0.1891; 0.4995 0.2563 0.1900; 0.3361 0.1480 0.4500; 0.4790 0.4235 0.4452; 0.3355 0.0025 0.6728; 0.5001 0.2697 0.6980; 0.3338 0.1654 0.9383; 0.4990 0.4189 0.9181; 0.3338 0.4993 0.1835; 0.5162 0.7415 0.2026; 0.3344 0.6443 0.4503; 0.4805 0.9234 0.4493; 0.3515 0.4901 0.6796; 0.5013 0.7494 0.6863; 0.3355 0.6665 0.9389; 0.4990 0.9148 0.9392; 0.6640 0.0013 0.1946; 0.8319 0.2541 0.1941; 0.6627 0.1722 0.4437; 0.8318 0.4210 0.4448; 0.6646 0.0041 0.6928; 0.8340 0.2508 0.6932; 0.6661 0.1676 0.9432; 0.8309 0.4188 0.9441; 0.6631 0.5182 0.1980; 0.8139 0.7402 0.2004; 0.6640 0.6674 0.4230; 0.8313 0.9189 0.4439; 0.6474 0.4915 0.6940; 0.8290 0.7462 0.6887; 0.6651 0.6670 0.9391; 0.8321 0.9148 0.9442"}}, "run_times": ["one phase's search with PET-MAD, and its r²SCAN+rVV10 relaxations in our DFT code (96 atoms): 126 s on 4 vCPUs (AMD EPYC).", "one phase's search with PET-MAD, and its r²SCAN+rVV10 relaxations in our DFT code (96 atoms): 102 s on 8 vCPUs (AMD EPYC).", "one phase's r²SCAN+rVV10 relaxations in our DFT code as a clamped film, with starts and steps from PET-MAD (96 atoms): 139 s on 4 vCPUs (AMD EPYC).", "one route's r²SCAN+rVV10 relaxations and elastic bands in our DFT code, with starts and steps from PET-MAD (96 atoms): 377 s on 8 vCPUs (AMD EPYC).", "r²SCAN+rVV10 single points in our DFT code, with a search for lower electronic states and Bader charges (96 atoms): 150 s on 16 vCPUs (AMD EPYC).", "the phases, bands and saddle relaxed again in r²SCAN, in our DFT code, with steps from PET-MAD (96 atoms): 369 s on 8 vCPUs (AMD EPYC).", "r²SCAN single points in our DFT code, with a search for lower electronic states (96 atoms): 31 s on 16 vCPUs (AMD EPYC).", "the phases, bands and saddle relaxed again in PBEsol, in our DFT code, with steps from PET-MAD (96 atoms): 289 s on 8 vCPUs (AMD EPYC).", "PBEsol single points in our DFT code, with a search for lower electronic states (96 atoms): 24 s on 16 vCPUs (AMD EPYC).", "the phases, bands and saddle relaxed again in LDA, in our DFT code, with steps from PET-MAD (96 atoms): 295 s on 8 vCPUs (AMD EPYC).", "LDA single points in our DFT code, with a search for lower electronic states (96 atoms): 27 s on 16 vCPUs (AMD EPYC).", "HSE06 single points in our DFT code, with a search for lower electronic states (96 atoms): 25 s on one H200."]}